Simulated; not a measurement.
{"material": "amorphous Nb₀.₇Zr₀.₃O₂.₃₅ on GaN", "family": "amorphous insulators on GaN and silicon carbide", "design": {"channel": "GaN", "host": "Nb", "guest": "Zr", "share": 0.3, "nitrogen": 0}, "what": "one periodic stack of amorphous Nb₀.₇Zr₀.₃O₂.₃₅ and GaN(0001), with two interfaces", "formula": "Ga120Nb22Zr9H18N120O82", "method": "Quenched from the melt with the learned potential PET-MAD, and partly relaxed in r²SCAN with the channel's inner planes held. The barriers use this stack's line-up, HSE06 edges for the channel, and dielectric-dependent PBE0 edges for the vibrating glass. The channel is two mirrored halves, whose backs are capped with hydrogen and face each other across a gap.", "check_against_measurements": {"summary": "Barriers for holes were compared with 18 photoemission values from three groups, mostly of simple oxides on GaN. A change of insulator within one group's values was 0.63 eV off, against 1.03 eV for predicting no change, but among the metal oxides alone it was hardly better than predicting no change. Barriers for electrons failed the same check (1.6 eV off, no better than no change), and oxynitrides, the interface's own dipole and the other properties are unchecked.", "properties": {"barrier for holes": {"bar": "missed, with an error in a change of 0.63 eV, where 0.5 was allowed and predicting no change gives 1.03", "least_change_taken_as_resolved": "0.65 eV"}}, "failed": {"barrier for electrons": "an error in a change of 1.63 eV, against a bar of 0.50 and 1.60 for predicting no change"}}, "known_limit": "Against 12 measured cases on GaN and SiC, ten of this method's conduction edges were within about 0.8 eV, as often high as low. MgO's was about 3 eV too low, and that of an oxide of Al and Ti 1.5 eV too high. So a change in the barrier for electrons between insulators was no better than predicting none.", "caveats": ["By our own rule, a cell is partly crystallised if its cations' strongest Bragg peak is over half a perfect crystal's. Glassy ones have 0.15 to 0.4 of it, and some lie between.", "The hybrid's gaps of these glasses can miss those of real films by about 2 eV either way. Silica's is 9.9 eV against a measured 8.9 (Afanas'ev and Stesmans, 2000), and MgO's barriers on GaN are 2.3 eV for holes and 0.1 for electrons, against a measured 1.2 and 2.8 (Supardan and colleagues, 2019)."], "quench_ps": 13.8, "partly_crystallised": false, "strongest_bragg_peak_of_the_cations": 0.242, "barriers_ev": {"electrons": 0.454, "holes": 1.708}, "r2scan_gap_at_one_k_point_ev": 2.28, "largest_force_left_ev_angstrom": 0.103, "structure_from_learned_potential": {"lattice_angstrom": [[9.567, 5.524, 0.0], [-9.567, 5.524, 0.0], [0.0, 0.0, 48.296]], "sites_fractional": [["Ga", 0.0001, 0.5064, 0.577], ["Ga", 0.1675, 0.8369, 0.5804], ["Ga", 0.0018, 0.0052, 0.5803], ["Ga", 0.1692, 0.3382, 0.5798], ["Ga", 0.3321, 0.6705, 0.582], ["Ga", 0.3372, 0.1731, 0.5815], ["Ga", 0.5, 0.5056, 0.58], ["Ga", 0.6688, 0.8403, 0.5812], ["Ga", 0.5019, 0.0098, 0.5817], ["Ga", 0.6696, 0.3414, 0.5805], ["Ga", 0.8356, 0.676, 0.5805], ["Ga", 0.8371, 0.176, 0.5817], ["N", 0.1698, 0.6719, 0.5663], ["N", 0.3336, 0.0048, 0.5679], ["N", 0.169, 0.1697, 0.5676], ["N", 0.335, 0.5073, 0.5674], ["N", 0.5002, 0.8395, 0.5696], ["N", 0.5026, 0.3395, 0.5671], ["N", 0.6662, 0.6735, 0.5673], ["N", 0.8349, 0.0078, 0.568], ["N", 0.6697, 0.1739, 0.5677], ["N", 0.8327, 0.5077, 0.5666], ["N", 0.0024, 0.8394, 0.5672], ["N", 0.0039, 0.3394, 0.5669], ["Ga", 0.1679, 0.6678, 0.5267], ["Ga", 0.3334, 0.0008, 0.5276], ["Ga", 0.1673, 0.1667, 0.5273], ["Ga", 0.3337, 0.5014, 0.5272], ["Ga", 0.4998, 0.8341, 0.5281], ["Ga", 0.5003, 0.3339, 0.5272], ["Ga", 0.6665, 0.6675, 0.5272], ["Ga", 0.8335, 0.0012, 0.5275], ["Ga", 0.6672, 0.1676, 0.5275], ["Ga", 0.8323, 0.5008, 0.5266], ["Ga", 0.0004, 0.8339, 0.5271], ["Ga", 0.0004, 0.3333, 0.5268], ["N", 0.0, 0.5, 0.5139], ["N", 0.1667, 0.8333, 0.5139], ["N", 0.0, 0.0, 0.5139], ["N", 0.1667, 0.3333, 0.5139], ["N", 0.3333, 0.6667, 0.5139], ["N", 0.3333, 0.1667, 0.5139], ["N", 0.5, 0.5, 0.5139], ["N", 0.6667, 0.8333, 0.5139], ["N", 0.5, 0.0, 0.5139], ["N", 0.6667, 0.3333, 0.5139], ["N", 0.8333, 0.6667, 0.5139], ["N", 0.8333, 0.1667, 0.5139], ["Ga", 0.0, 0.5, 0.4734], ["Ga", 0.1667, 0.8333, 0.4734], ["Ga", 0.0, 0.0, 0.4734], ["Ga", 0.1667, 0.3333, 0.4734], ["Ga", 0.3333, 0.6667, 0.4734], ["Ga", 0.3333, 0.1667, 0.4734], ["Ga", 0.5, 0.5, 0.4734], ["Ga", 0.6667, 0.8333, 0.4734], ["Ga", 0.5, 0.0, 0.4734], ["Ga", 0.6667, 0.3333, 0.4734], ["Ga", 0.8333, 0.6667, 0.4734], ["Ga", 0.8333, 0.1667, 0.4734], ["N", 0.1667, 0.6667, 0.4601], ["N", 0.3333, 1.0, 0.4601], ["N", 0.1667, 0.1667, 0.4601], ["N", 0.3333, 0.5, 0.4601], ["N", 0.5, 0.8333, 0.4601], ["N", 0.5, 0.3333, 0.4601], ["N", 0.6667, 0.6667, 0.4601], ["N", 0.8333, 1.0, 0.4601], ["N", 0.6667, 0.1667, 0.4601], ["N", 0.8333, 0.5, 0.4601], ["N", 0.0, 0.8333, 0.4601], ["N", 1.0, 0.3333, 0.4601], ["Ga", 0.1667, 0.6667, 0.4196], ["Ga", 0.3333, 1.0, 0.4196], ["Ga", 0.1667, 0.1667, 0.4196], ["Ga", 0.3333, 0.5, 0.4196], ["Ga", 0.5, 0.8333, 0.4196], ["Ga", 0.5, 0.3333, 0.4196], ["Ga", 0.6667, 0.6667, 0.4196], ["Ga", 0.8333, 1.0, 0.4196], ["Ga", 0.6667, 0.1667, 0.4196], ["Ga", 0.8333, 0.5, 0.4196], ["Ga", 0.0, 0.8333, 0.4196], ["Ga", 1.0, 0.3333, 0.4196], ["N", 0.0, 0.5, 0.4064], ["N", 0.1667, 0.8333, 0.4064], ["N", 0.0, 0.0, 0.4064], ["N", 0.1667, 0.3333, 0.4064], ["N", 0.3333, 0.6667, 0.4064], ["N", 0.3333, 0.1667, 0.4064], ["N", 0.5, 0.5, 0.4064], ["N", 0.6667, 0.8333, 0.4064], ["N", 0.5, 0.0, 0.4064], ["N", 0.6667, 0.3333, 0.4064], ["N", 0.8333, 0.6667, 0.4064], ["N", 0.8333, 0.1667, 0.4064], ["Ga", 0.0, 0.5, 0.3658], ["Ga", 0.1667, 0.8333, 0.3658], ["Ga", 0.0, 0.0, 0.3658], ["Ga", 0.1667, 0.3333, 0.3658], ["Ga", 0.3333, 0.6667, 0.3658], ["Ga", 0.3333, 0.1667, 0.3658], ["Ga", 0.5, 0.5, 0.3658], ["Ga", 0.6667, 0.8333, 0.3658], ["Ga", 0.5, 0.0, 0.3658], ["Ga", 0.6667, 0.3333, 0.3658], ["Ga", 0.8333, 0.6667, 0.3658], ["Ga", 0.8333, 0.1667, 0.3658], ["N", 0.1667, 0.6667, 0.3526], ["N", 0.3333, 1.0, 0.3526], ["N", 0.1667, 0.1667, 0.3526], ["N", 0.3333, 0.5, 0.3526], ["N", 0.5, 0.8333, 0.3526], ["N", 0.5, 0.3333, 0.3526], ["N", 0.6667, 0.6667, 0.3526], ["N", 0.8333, 1.0, 0.3526], ["N", 0.6667, 0.1667, 0.3526], ["N", 0.8333, 0.5, 0.3526], ["N", 0.0, 0.8333, 0.3526], ["N", 1.0, 0.3333, 0.3526], ["H", 0.3333, 1.0, 0.3315], ["H", 0.1667, 0.1667, 0.3315], ["H", 0.3333, 0.5, 0.3315], ["H", 0.5, 0.8333, 0.3315], ["H", 0.6667, 0.6667, 0.3315], ["H", 0.6667, 0.1667, 0.3315], ["H", 0.8333, 0.5, 0.3315], ["H", 0.0, 0.8333, 0.3315], ["H", 1.0, 0.3333, 0.3315], ["Ga", 0.0028, 0.4985, 0.0009], ["Ga", 0.1665, 0.8317, 0.0008], ["Ga", 0.9988, 0.9995, 0.9997], ["Ga", 0.1704, 0.3314, 0.0013], ["Ga", 0.3347, 0.6655, 0.0015], ["Ga", 0.3375, 0.1696, 0.9988], ["Ga", 0.5029, 0.5002, 0.9994], ["Ga", 0.6677, 0.8337, 0.0001], ["Ga", 0.5005, 0.0017, 0.0008], ["Ga", 0.6684, 0.3336, 0.9993], ["Ga", 0.8355, 0.6657, 1.0], ["Ga", 0.8347, 0.1671, 0.0004], ["N", 0.1679, 0.666, 0.0141], ["N", 0.3326, 0.9994, 0.0128], ["N", 0.1677, 0.1635, 0.0131], ["N", 0.3356, 0.4995, 0.0134], ["N", 0.5009, 0.8337, 0.0136], ["N", 0.5031, 0.3348, 0.0141], ["N", 0.6701, 0.6686, 0.0128], ["N", 0.8321, 0.0002, 0.0137], ["N", 0.6681, 0.1668, 0.0131], ["N", 0.8369, 0.5, 0.0131], ["N", 0.0012, 0.8336, 0.0131], ["N", 0.0023, 0.3321, 0.0139], ["Ga", 0.1667, 0.6665, 0.0541], ["Ga", 0.3333, 0.0005, 0.0534], ["Ga", 0.1671, 0.1658, 0.0534], ["Ga", 0.3341, 0.4998, 0.0538], ["Ga", 0.5006, 0.8337, 0.0538], ["Ga", 0.5005, 0.3335, 0.0535], ["Ga", 0.667, 0.6667, 0.0533], ["Ga", 0.8332, 0.0001, 0.0537], ["Ga", 0.6671, 0.1672, 0.0535], ["Ga", 0.8334, 0.4997, 0.0535], ["Ga", 0.0, 0.8334, 0.0535], ["Ga", 0.0003, 0.3331, 0.0539], ["N", 0.0, 0.5, 0.067], ["N", 0.1667, 0.8333, 0.067], ["N", 0.0, 0.0, 0.067], ["N", 0.1667, 0.3333, 0.067], ["N", 0.3333, 0.6667, 0.067], ["N", 0.3333, 0.1667, 0.067], ["N", 0.5, 0.5, 0.067], ["N", 0.6667, 0.8333, 0.067], ["N", 0.5, 0.0, 0.067], ["N", 0.6667, 0.3333, 0.067], ["N", 0.8333, 0.6667, 0.067], ["N", 0.8333, 0.1667, 0.067], ["Ga", 0.0, 0.5, 0.1076], ["Ga", 0.1667, 0.8333, 0.1076], ["Ga", 0.0, 0.0, 0.1076], ["Ga", 0.1667, 0.3333, 0.1076], ["Ga", 0.3333, 0.6667, 0.1076], ["Ga", 0.3333, 0.1667, 0.1076], ["Ga", 0.5, 0.5, 0.1076], ["Ga", 0.6667, 0.8333, 0.1076], ["Ga", 0.5, 0.0, 0.1076], ["Ga", 0.6667, 0.3333, 0.1076], ["Ga", 0.8333, 0.6667, 0.1076], ["Ga", 0.8333, 0.1667, 0.1076], ["N", 0.1667, 0.6667, 0.1208], ["N", 0.3333, 1.0, 0.1208], ["N", 0.1667, 0.1667, 0.1208], ["N", 0.3333, 0.5, 0.1208], ["N", 0.5, 0.8333, 0.1208], ["N", 0.5, 0.3333, 0.1208], ["N", 0.6667, 0.6667, 0.1208], ["N", 0.8333, 1.0, 0.1208], ["N", 0.6667, 0.1667, 0.1208], ["N", 0.8333, 0.5, 0.1208], ["N", 0.0, 0.8333, 0.1208], ["N", 1.0, 0.3333, 0.1208], ["Ga", 0.1667, 0.6667, 0.1613], ["Ga", 0.3333, 1.0, 0.1613], ["Ga", 0.1667, 0.1667, 0.1613], ["Ga", 0.3333, 0.5, 0.1613], ["Ga", 0.5, 0.8333, 0.1613], ["Ga", 0.5, 0.3333, 0.1613], ["Ga", 0.6667, 0.6667, 0.1613], ["Ga", 0.8333, 1.0, 0.1613], ["Ga", 0.6667, 0.1667, 0.1613], ["Ga", 0.8333, 0.5, 0.1613], ["Ga", 0.0, 0.8333, 0.1613], ["Ga", 1.0, 0.3333, 0.1613], ["N", 0.0, 0.5, 0.1746], ["N", 0.1667, 0.8333, 0.1746], ["N", 0.0, 0.0, 0.1746], ["N", 0.1667, 0.3333, 0.1746], ["N", 0.3333, 0.6667, 0.1746], ["N", 0.3333, 0.1667, 0.1746], ["N", 0.5, 0.5, 0.1746], ["N", 0.6667, 0.8333, 0.1746], ["N", 0.5, 0.0, 0.1746], ["N", 0.6667, 0.3333, 0.1746], ["N", 0.8333, 0.6667, 0.1746], ["N", 0.8333, 0.1667, 0.1746], ["Ga", 0.0, 0.5, 0.2151], ["Ga", 0.1667, 0.8333, 0.2151], ["Ga", 0.0, 0.0, 0.2151], ["Ga", 0.1667, 0.3333, 0.2151], ["Ga", 0.3333, 0.6667, 0.2151], ["Ga", 0.3333, 0.1667, 0.2151], ["Ga", 0.5, 0.5, 0.2151], ["Ga", 0.6667, 0.8333, 0.2151], ["Ga", 0.5, 0.0, 0.2151], ["Ga", 0.6667, 0.3333, 0.2151], ["Ga", 0.8333, 0.6667, 0.2151], ["Ga", 0.8333, 0.1667, 0.2151], ["N", 0.1667, 0.6667, 0.2284], ["N", 0.3333, 1.0, 0.2284], ["N", 0.1667, 0.1667, 0.2284], ["N", 0.3333, 0.5, 0.2284], ["N", 0.5, 0.8333, 0.2284], ["N", 0.5, 0.3333, 0.2284], ["N", 0.6667, 0.6667, 0.2284], ["N", 0.8333, 1.0, 0.2284], ["N", 0.6667, 0.1667, 0.2284], ["N", 0.8333, 0.5, 0.2284], ["N", 0.0, 0.8333, 0.2284], ["N", 1.0, 0.3333, 0.2284], ["H", 0.3333, 1.0, 0.2495], ["H", 0.1667, 0.1667, 0.2495], ["H", 0.3333, 0.5, 0.2495], ["H", 0.5, 0.8333, 0.2495], ["H", 0.6667, 0.6667, 0.2495], ["H", 0.6667, 0.1667, 0.2495], ["H", 0.8333, 0.5, 0.2495], ["H", 0.0, 0.8333, 0.2495], ["H", 1.0, 0.3333, 0.2495], ["O", 0.7037, 0.5111, 0.9141], ["O", 0.3647, 0.5659, 0.7788], ["O", 0.3706, 0.2055, 0.619], ["O", 0.1635, 0.5597, 0.7445], ["O", 0.0096, 0.9114, 0.6739], ["O", 0.4215, 0.2838, 0.9037], ["O", 0.1321, 0.3072, 0.7613], ["Nb", 0.5866, 0.0449, 0.7447], ["O", 0.5073, 0.3547, 0.6598], ["O", 0.3677, 0.0621, 0.6699], ["O", 0.9722, 0.3598, 0.7955], ["O", 0.4404, 0.4368, 0.8544], ["Zr", 0.2247, 0.492, 0.6996], ["O", 0.973, 0.1663, 0.916], ["O", 0.1581, 0.8045, 0.6176], ["O", 0.2508, 0.6796, 0.699], ["O", 0.9879, 0.5261, 0.6152], ["O", 0.3975, 0.5352, 0.7241], ["O", 0.8377, 0.0282, 0.669], ["Zr", 0.9085, 0.7378, 0.7598], ["O", 0.9595, 0.9846, 0.963], ["Nb", 0.4143, 0.2654, 0.8669], ["Nb", 0.0783, 0.5415, 0.879], ["O", 0.8229, 0.5213, 0.6652], ["O", 0.6846, 0.6627, 0.755], ["Zr", 0.1071, 0.1169, 0.7534], ["Nb", 0.2513, 0.7783, 0.7317], ["O", 0.1631, 0.3213, 0.9624], ["O", 0.1671, 0.6418, 0.8045], ["Nb", 0.9893, 0.2697, 0.8275], ["Nb", 0.4688, 0.2636, 0.7849], ["O", 0.2274, 0.1256, 0.861], ["O", 0.2589, 0.1513, 0.7832], ["O", 0.9707, 0.5914, 0.8531], ["Nb", 0.0231, 0.3095, 0.9414], ["O", 0.0377, 0.4946, 0.9627], ["Zr", 0.6676, 0.5322, 0.6413], ["O", 0.8922, 0.6817, 0.7184], ["Nb", 0.5054, 0.8618, 0.9403], ["O", 0.5027, 0.1404, 0.7628], ["O", 0.9245, 0.0363, 0.7283], ["O", 0.739, 0.1514, 0.7187], ["Nb", 0.8819, 0.1287, 0.703], ["O", 0.7892, 0.1796, 0.8343], ["Zr", 0.1711, 0.048, 0.8228], ["O", 0.671, 0.3401, 0.962], ["Nb", 0.6187, 0.1799, 0.831], ["O", 0.8591, 0.1851, 0.9618], ["O", 0.6613, 0.9846, 0.7682], ["Zr", 0.402, 0.528, 0.8219], ["O", 0.0356, 0.1333, 0.8211], ["O", 0.4805, 0.359, 0.7494], ["O", 0.0987, 0.7544, 0.7542], ["Nb", 0.1999, 0.0332, 0.6869], ["O", 0.5093, 0.0567, 0.6185], ["O", 0.8168, 0.6941, 0.6177], ["O", 0.0912, 0.7273, 0.6691], ["O", 0.8537, 0.6648, 0.9618], ["Nb", 0.1547, 0.4707, 0.7777], ["Nb", 0.0334, 0.7091, 0.8221], ["O", 0.3658, 0.1924, 0.9622], ["O", 0.6788, 0.2226, 0.6633], ["Nb", 0.5128, 0.1803, 0.645], ["O", 0.3379, 0.6807, 0.963], ["O", 0.0058, 0.8554, 0.8326], ["O", 0.2285, 0.8844, 0.8181], ["O", 0.6496, 0.3066, 0.8028], ["Nb", 0.8602, 0.6631, 0.9243], ["O", 0.4505, 0.9084, 0.7221], ["O", 0.114, 0.4758, 0.9152], ["O", 0.3336, 0.7813, 0.9182], ["Nb", 0.9213, 0.7034, 0.6815], ["O", 0.367, 0.8322, 0.7696], ["O", 0.984, 0.9933, 0.6187], ["O", 0.5113, 0.5007, 0.9621], ["O", 0.7562, 0.7179, 0.6665], ["O", 0.8498, 0.8201, 0.9131], ["Nb", 0.3251, 0.3425, 0.6428], ["O", 0.0278, 0.6514, 0.911], ["O", 0.4064, 0.1843, 0.8233], ["O", 0.3268, 0.4742, 0.668], ["Nb", 0.4969, 0.534, 0.7551], ["O", 0.4496, 0.7265, 0.8233], ["Nb", 0.1459, 0.6518, 0.6377], ["O", 0.4998, 0.4543, 0.7966], ["O", 0.2406, 0.6484, 0.8653], ["O", 0.6547, 0.8449, 0.9615], ["O", 0.8974, 0.6343, 0.7951], ["O", 0.8585, 0.2239, 0.6181], ["Zr", 0.8369, 0.9727, 0.9338], ["O", 0.2086, 0.1835, 0.6647], ["O", 0.1995, 0.3353, 0.617], ["O", 0.5786, 0.2368, 0.8645], ["Zr", 0.8627, 0.3594, 0.6437], ["O", 0.3002, 0.6592, 0.6204], ["O", 0.1993, 0.413, 0.8182], ["Zr", 0.52, 0.3507, 0.9428], ["O", 0.9962, 0.9318, 0.7721], ["O", 0.2062, 0.8964, 0.7112], ["Nb", 0.175, 0.6663, 0.9413], ["O", 0.0613, 0.4737, 0.6611], ["O", 0.6466, 0.9498, 0.9152], ["Nb", 0.8387, 0.8947, 0.6425], ["O", 0.4977, 0.5027, 0.6185], ["O", 0.2101, 0.1343, 0.7191], ["O", 0.5002, 0.9958, 0.8213], ["O", 0.6932, 0.8622, 0.6199], ["O", 0.0242, 0.3646, 0.862], ["O", 0.0404, 0.3, 0.7022], ["Nb", 0.3565, 0.8135, 0.8069], ["O", 0.6861, 0.3693, 0.6194], ["O", 0.1569, 0.7924, 0.9624], ["O", 0.5023, 0.9935, 0.962]]}, "structure_after_r2scan": {"lattice_angstrom": [[9.567, 5.524, 0.0], [-9.567, 5.524, 0.0], [0.0, 0.0, 48.296]], "sites_fractional": [["Ga", 0.9983, 0.501, 0.5769], ["Ga", 0.166, 0.8329, 0.5797], ["Ga", 0.0001, 0.0003, 0.5808], ["Ga", 0.1689, 0.3324, 0.5805], ["Ga", 0.3318, 0.6667, 0.5814], ["Ga", 0.3369, 0.1676, 0.5819], ["Ga", 0.4993, 0.5003, 0.5808], ["Ga", 0.6668, 0.8349, 0.5805], ["Ga", 0.5012, 0.0043, 0.5818], ["Ga", 0.6682, 0.3351, 0.5809], ["Ga", 0.8335, 0.6707, 0.5805], ["Ga", 0.8364, 0.1705, 0.5814], ["N", 0.1681, 0.6672, 0.5662], ["N", 0.3336, 0.0004, 0.568], ["N", 0.1683, 0.1642, 0.5679], ["N", 0.3343, 0.5022, 0.5679], ["N", 0.4993, 0.8356, 0.5691], ["N", 0.5016, 0.3345, 0.5675], ["N", 0.6645, 0.668, 0.5673], ["N", 0.8339, 0.0027, 0.5679], ["N", 0.6689, 0.1691, 0.5678], ["N", 0.8308, 0.5027, 0.5668], ["N", 0.0001, 0.8348, 0.5673], ["N", 0.0041, 0.3349, 0.5671], ["Ga", 0.1677, 0.6673, 0.5265], ["Ga", 0.3336, 0.0005, 0.5275], ["Ga", 0.1672, 0.1659, 0.5275], ["Ga", 0.3336, 0.5005, 0.5274], ["Ga", 0.4997, 0.8338, 0.5278], ["Ga", 0.5003, 0.3334, 0.5274], ["Ga", 0.6661, 0.6666, 0.5272], ["Ga", 0.8336, 0.0006, 0.5274], ["Ga", 0.667, 0.1671, 0.5275], ["Ga", 0.8319, 0.5003, 0.5267], ["Ga", 0.9999, 0.8335, 0.5271], ["Ga", 0.0007, 0.3328, 0.5269], ["N", 0.0, 0.5, 0.5139], ["N", 0.1667, 0.8333, 0.5139], ["N", 0.0, 0.0, 0.5139], ["N", 0.1667, 0.3333, 0.5139], ["N", 0.3333, 0.6667, 0.5139], ["N", 0.3333, 0.1667, 0.5139], ["N", 0.5, 0.5, 0.5139], ["N", 0.6667, 0.8333, 0.5139], ["N", 0.5, 0.0, 0.5139], ["N", 0.6667, 0.3333, 0.5139], ["N", 0.8333, 0.6667, 0.5139], ["N", 0.8333, 0.1667, 0.5139], ["Ga", 0.0, 0.5, 0.4734], ["Ga", 0.1667, 0.8333, 0.4734], ["Ga", 0.0, 0.0, 0.4734], ["Ga", 0.1667, 0.3333, 0.4734], ["Ga", 0.3333, 0.6667, 0.4734], ["Ga", 0.3333, 0.1667, 0.4734], ["Ga", 0.5, 0.5, 0.4734], ["Ga", 0.6667, 0.8333, 0.4734], ["Ga", 0.5, 0.0, 0.4734], ["Ga", 0.6667, 0.3333, 0.4734], ["Ga", 0.8333, 0.6667, 0.4734], ["Ga", 0.8333, 0.1667, 0.4734], ["N", 0.1667, 0.6667, 0.4601], ["N", 0.3333, 1.0, 0.4601], ["N", 0.1667, 0.1667, 0.4601], ["N", 0.3333, 0.5, 0.4601], ["N", 0.5, 0.8333, 0.4601], ["N", 0.5, 0.3333, 0.4601], ["N", 0.6667, 0.6667, 0.4601], ["N", 0.8333, 1.0, 0.4601], ["N", 0.6667, 0.1667, 0.4601], ["N", 0.8333, 0.5, 0.4601], ["N", 0.0, 0.8333, 0.4601], ["N", 1.0, 0.3333, 0.4601], ["Ga", 0.1667, 0.6667, 0.4196], ["Ga", 0.3333, 1.0, 0.4196], ["Ga", 0.1667, 0.1667, 0.4196], ["Ga", 0.3333, 0.5, 0.4196], ["Ga", 0.5, 0.8333, 0.4196], ["Ga", 0.5, 0.3333, 0.4196], ["Ga", 0.6667, 0.6667, 0.4196], ["Ga", 0.8333, 1.0, 0.4196], ["Ga", 0.6667, 0.1667, 0.4196], ["Ga", 0.8333, 0.5, 0.4196], ["Ga", 0.0, 0.8333, 0.4196], ["Ga", 1.0, 0.3333, 0.4196], ["N", 0.0, 0.5, 0.4064], ["N", 0.1667, 0.8333, 0.4064], ["N", 0.0, 0.0, 0.4064], ["N", 0.1667, 0.3333, 0.4064], ["N", 0.3333, 0.6667, 0.4064], ["N", 0.3333, 0.1667, 0.4064], ["N", 0.5, 0.5, 0.4064], ["N", 0.6667, 0.8333, 0.4064], ["N", 0.5, 0.0, 0.4064], ["N", 0.6667, 0.3333, 0.4064], ["N", 0.8333, 0.6667, 0.4064], ["N", 0.8333, 0.1667, 0.4064], ["Ga", 0.0, 0.5, 0.3658], ["Ga", 0.1667, 0.8333, 0.3658], ["Ga", 0.0, 0.0, 0.3658], ["Ga", 0.1667, 0.3333, 0.3658], ["Ga", 0.3333, 0.6667, 0.3658], ["Ga", 0.3333, 0.1667, 0.3658], ["Ga", 0.5, 0.5, 0.3658], ["Ga", 0.6667, 0.8333, 0.3658], ["Ga", 0.5, 0.0, 0.3658], ["Ga", 0.6667, 0.3333, 0.3658], ["Ga", 0.8333, 0.6667, 0.3658], ["Ga", 0.8333, 0.1667, 0.3658], ["N", 0.1667, 0.6667, 0.3526], ["N", 0.3333, 1.0, 0.3526], ["N", 0.1667, 0.1667, 0.3526], ["N", 0.3333, 0.5, 0.3526], ["N", 0.5, 0.8333, 0.3526], ["N", 0.5, 0.3333, 0.3526], ["N", 0.6667, 0.6667, 0.3526], ["N", 0.8333, 1.0, 0.3526], ["N", 0.6667, 0.1667, 0.3526], ["N", 0.8333, 0.5, 0.3526], ["N", 0.0, 0.8333, 0.3526], ["N", 1.0, 0.3333, 0.3526], ["H", 0.3333, 1.0, 0.3315], ["H", 0.1667, 0.1667, 0.3315], ["H", 0.3333, 0.5, 0.3315], ["H", 0.5, 0.8333, 0.3315], ["H", 0.6667, 0.6667, 0.3315], ["H", 0.6667, 0.1667, 0.3315], ["H", 0.8333, 0.5, 0.3315], ["H", 0.0, 0.8333, 0.3315], ["H", 1.0, 0.3333, 0.3315], ["Ga", 0.0021, 0.4981, 0.0009], ["Ga", 0.1653, 0.8311, 0.0007], ["Ga", 0.9975, 0.9987, 0.9996], ["Ga", 0.1693, 0.3311, 0.0013], ["Ga", 0.3337, 0.6653, 0.0015], ["Ga", 0.3358, 0.1683, 0.9992], ["Ga", 0.5016, 0.4995, 0.9994], ["Ga", 0.6663, 0.8333, 0.0002], ["Ga", 0.4995, 0.0011, 0.0009], ["Ga", 0.6672, 0.3331, 0.9993], ["Ga", 0.8342, 0.6652, 0.0001], ["Ga", 0.8341, 0.1671, 0.0005], ["N", 0.1672, 0.6658, 0.014], ["N", 0.3317, 0.9983, 0.0129], ["N", 0.1661, 0.1633, 0.0131], ["N", 0.3345, 0.4993, 0.0133], ["N", 0.4999, 0.8333, 0.0136], ["N", 0.5022, 0.3344, 0.0141], ["N", 0.6689, 0.6681, 0.0128], ["N", 0.8312, 0.9999, 0.0136], ["N", 0.6674, 0.1663, 0.013], ["N", 0.8361, 0.4996, 0.013], ["N", 0.0003, 0.833, 0.013], ["N", 0.0018, 0.3319, 0.0139], ["Ga", 0.1666, 0.6666, 0.0541], ["Ga", 0.333, 0.0002, 0.0535], ["Ga", 0.1668, 0.1658, 0.0535], ["Ga", 0.3339, 0.4998, 0.0538], ["Ga", 0.5004, 0.8336, 0.0539], ["Ga", 0.5004, 0.3336, 0.0536], ["Ga", 0.6668, 0.6667, 0.0534], ["Ga", 0.833, 0.0001, 0.0537], ["Ga", 0.667, 0.1671, 0.0535], ["Ga", 0.8333, 0.4997, 0.0535], ["Ga", 0.9999, 0.8334, 0.0535], ["Ga", 0.0002, 0.3331, 0.054], ["N", 0.0, 0.5, 0.067], ["N", 0.1667, 0.8333, 0.067], ["N", 0.0, 0.0, 0.067], ["N", 0.1667, 0.3333, 0.067], ["N", 0.3333, 0.6667, 0.067], ["N", 0.3333, 0.1667, 0.067], ["N", 0.5, 0.5, 0.067], ["N", 0.6667, 0.8333, 0.067], ["N", 0.5, 0.0, 0.067], ["N", 0.6667, 0.3333, 0.067], ["N", 0.8333, 0.6667, 0.067], ["N", 0.8333, 0.1667, 0.067], ["Ga", 0.0, 0.5, 0.1076], ["Ga", 0.1667, 0.8333, 0.1076], ["Ga", 0.0, 0.0, 0.1076], ["Ga", 0.1667, 0.3333, 0.1076], ["Ga", 0.3333, 0.6667, 0.1076], ["Ga", 0.3333, 0.1667, 0.1076], ["Ga", 0.5, 0.5, 0.1076], ["Ga", 0.6667, 0.8333, 0.1076], ["Ga", 0.5, 0.0, 0.1076], ["Ga", 0.6667, 0.3333, 0.1076], ["Ga", 0.8333, 0.6667, 0.1076], ["Ga", 0.8333, 0.1667, 0.1076], ["N", 0.1667, 0.6667, 0.1208], ["N", 0.3333, 1.0, 0.1208], ["N", 0.1667, 0.1667, 0.1208], ["N", 0.3333, 0.5, 0.1208], ["N", 0.5, 0.8333, 0.1208], ["N", 0.5, 0.3333, 0.1208], ["N", 0.6667, 0.6667, 0.1208], ["N", 0.8333, 1.0, 0.1208], ["N", 0.6667, 0.1667, 0.1208], ["N", 0.8333, 0.5, 0.1208], ["N", 0.0, 0.8333, 0.1208], ["N", 1.0, 0.3333, 0.1208], ["Ga", 0.1667, 0.6667, 0.1613], ["Ga", 0.3333, 1.0, 0.1613], ["Ga", 0.1667, 0.1667, 0.1613], ["Ga", 0.3333, 0.5, 0.1613], ["Ga", 0.5, 0.8333, 0.1613], ["Ga", 0.5, 0.3333, 0.1613], ["Ga", 0.6667, 0.6667, 0.1613], ["Ga", 0.8333, 1.0, 0.1613], ["Ga", 0.6667, 0.1667, 0.1613], ["Ga", 0.8333, 0.5, 0.1613], ["Ga", 0.0, 0.8333, 0.1613], ["Ga", 1.0, 0.3333, 0.1613], ["N", 0.0, 0.5, 0.1746], ["N", 0.1667, 0.8333, 0.1746], ["N", 0.0, 0.0, 0.1746], ["N", 0.1667, 0.3333, 0.1746], ["N", 0.3333, 0.6667, 0.1746], ["N", 0.3333, 0.1667, 0.1746], ["N", 0.5, 0.5, 0.1746], ["N", 0.6667, 0.8333, 0.1746], ["N", 0.5, 0.0, 0.1746], ["N", 0.6667, 0.3333, 0.1746], ["N", 0.8333, 0.6667, 0.1746], ["N", 0.8333, 0.1667, 0.1746], ["Ga", 0.0, 0.5, 0.2151], ["Ga", 0.1667, 0.8333, 0.2151], ["Ga", 0.0, 0.0, 0.2151], ["Ga", 0.1667, 0.3333, 0.2151], ["Ga", 0.3333, 0.6667, 0.2151], ["Ga", 0.3333, 0.1667, 0.2151], ["Ga", 0.5, 0.5, 0.2151], ["Ga", 0.6667, 0.8333, 0.2151], ["Ga", 0.5, 0.0, 0.2151], ["Ga", 0.6667, 0.3333, 0.2151], ["Ga", 0.8333, 0.6667, 0.2151], ["Ga", 0.8333, 0.1667, 0.2151], ["N", 0.1667, 0.6667, 0.2284], ["N", 0.3333, 1.0, 0.2284], ["N", 0.1667, 0.1667, 0.2284], ["N", 0.3333, 0.5, 0.2284], ["N", 0.5, 0.8333, 0.2284], ["N", 0.5, 0.3333, 0.2284], ["N", 0.6667, 0.6667, 0.2284], ["N", 0.8333, 1.0, 0.2284], ["N", 0.6667, 0.1667, 0.2284], ["N", 0.8333, 0.5, 0.2284], ["N", 0.0, 0.8333, 0.2284], ["N", 1.0, 0.3333, 0.2284], ["H", 0.3333, 1.0, 0.2495], ["H", 0.1667, 0.1667, 0.2495], ["H", 0.3333, 0.5, 0.2495], ["H", 0.5, 0.8333, 0.2495], ["H", 0.6667, 0.6667, 0.2495], ["H", 0.6667, 0.1667, 0.2495], ["H", 0.8333, 0.5, 0.2495], ["H", 0.0, 0.8333, 0.2495], ["H", 1.0, 0.3333, 0.2495], ["O", 0.6918, 0.5077, 0.9143], ["O", 0.3225, 0.5056, 0.7792], ["O", 0.371, 0.1869, 0.6197], ["O", 0.107, 0.5265, 0.754], ["O", 0.0063, 0.8879, 0.6743], ["O", 0.4051, 0.2588, 0.9055], ["O", 0.0812, 0.2554, 0.7614], ["Nb", 0.5438, 0.9927, 0.7485], ["O", 0.5077, 0.3352, 0.6608], ["O", 0.3701, 0.0449, 0.6716], ["O", 0.9298, 0.3045, 0.7995], ["O", 0.3963, 0.3823, 0.8551], ["Zr", 0.1835, 0.4443, 0.6942], ["O", 0.9725, 0.1673, 0.9161], ["O", 0.1514, 0.7975, 0.6169], ["O", 0.1918, 0.6162, 0.7069], ["O", 0.9842, 0.512, 0.615], ["O", 0.3392, 0.4706, 0.7238], ["O", 0.8036, 0.9793, 0.6687], ["Zr", 0.8601, 0.69, 0.7593], ["O", 0.9584, 0.9839, 0.9629], ["Nb", 0.3801, 0.2185, 0.8696], ["Nb", 0.054, 0.5347, 0.8796], ["O", 0.8291, 0.5036, 0.6644], ["O", 0.6346, 0.5956, 0.7525], ["Zr", 0.0654, 0.0686, 0.7539], ["Nb", 0.2107, 0.73, 0.7379], ["O", 0.1619, 0.3234, 0.9624], ["O", 0.1158, 0.5911, 0.8095], ["Nb", 0.9531, 0.2314, 0.833], ["Nb", 0.4171, 0.2042, 0.7868], ["O", 0.1954, 0.0701, 0.8661], ["O", 0.2036, 0.0944, 0.7864], ["O", 0.9227, 0.5575, 0.8555], ["Nb", 0.022, 0.3109, 0.9413], ["O", 0.0361, 0.4938, 0.9628], ["Zr", 0.6646, 0.5092, 0.6419], ["O", 0.8776, 0.6437, 0.7182], ["Nb", 0.5032, 0.8609, 0.9402], ["O", 0.4458, 0.0806, 0.7635], ["O", 0.8972, 0.0149, 0.7257], ["O", 0.6842, 0.0899, 0.7201], ["Nb", 0.8326, 0.0884, 0.7009], ["O", 0.7536, 0.1386, 0.8395], ["Zr", 0.1298, 0.0019, 0.8275], ["O", 0.6657, 0.3353, 0.962], ["Nb", 0.579, 0.1262, 0.8332], ["O", 0.859, 0.185, 0.9619], ["O", 0.6283, 0.9577, 0.7745], ["Zr", 0.3693, 0.4753, 0.8219], ["O", 0.0015, 0.0954, 0.8292], ["O", 0.4115, 0.2891, 0.7505], ["O", 0.0687, 0.7415, 0.7577], ["Nb", 0.1932, 0.0015, 0.6891], ["O", 0.5072, 0.0378, 0.6193], ["O", 0.8127, 0.6807, 0.6182], ["O", 0.0967, 0.7121, 0.6686], ["O", 0.8474, 0.662, 0.9619], ["Nb", 0.1096, 0.4141, 0.7809], ["Nb", 0.985, 0.6646, 0.8228], ["O", 0.3593, 0.1877, 0.9626], ["O", 0.6829, 0.2024, 0.6639], ["Nb", 0.5124, 0.1594, 0.6463], ["O", 0.3343, 0.6787, 0.9628], ["O", 0.954, 0.8118, 0.8318], ["O", 0.18, 0.8376, 0.822], ["O", 0.6012, 0.239, 0.803], ["Nb", 0.8489, 0.6595, 0.9244], ["O", 0.4124, 0.8345, 0.7292], ["O", 0.1091, 0.4767, 0.9146], ["O", 0.3308, 0.7806, 0.918], ["Nb", 0.9221, 0.6824, 0.682], ["O", 0.3204, 0.7806, 0.7767], ["O", 0.9743, 0.9757, 0.6191], ["O", 0.5051, 0.4964, 0.962], ["O", 0.7539, 0.6908, 0.6674], ["O", 0.8404, 0.8175, 0.9135], ["Nb", 0.3198, 0.3159, 0.6436], ["O", 0.015, 0.645, 0.9114], ["O", 0.3629, 0.1351, 0.8254], ["O", 0.3216, 0.4544, 0.667], ["Nb", 0.4434, 0.4706, 0.7537], ["O", 0.4049, 0.6675, 0.8259], ["Nb", 0.1445, 0.6462, 0.6358], ["O", 0.4653, 0.398, 0.7967], ["O", 0.2064, 0.657, 0.8633], ["O", 0.6517, 0.8449, 0.9616], ["O", 0.8528, 0.5894, 0.7948], ["O", 0.8593, 0.2086, 0.6182], ["Zr", 0.8354, 0.9751, 0.934], ["O", 0.2101, 0.1637, 0.6666], ["O", 0.1975, 0.3139, 0.6173], ["O", 0.5438, 0.194, 0.8658], ["Zr", 0.8667, 0.3422, 0.6443], ["O", 0.3031, 0.6581, 0.6198], ["O", 0.1641, 0.3679, 0.8199], ["Zr", 0.5134, 0.345, 0.9432], ["O", 0.9268, 0.8825, 0.7691], ["O", 0.1931, 0.8634, 0.7124], ["Nb", 0.1736, 0.6659, 0.9411], ["O", 0.0723, 0.4637, 0.6589], ["O", 0.6447, 0.9522, 0.9156], ["Nb", 0.8254, 0.8628, 0.641], ["O", 0.4992, 0.4854, 0.6191], ["O", 0.1787, 0.0916, 0.7205], ["O", 0.4549, 0.9394, 0.8278], ["O", 0.6813, 0.838, 0.6191], ["O", 0.0028, 0.3541, 0.8639], ["O", 0.9827, 0.2668, 0.6964], ["Nb", 0.3052, 0.7568, 0.8139], ["O", 0.6852, 0.35, 0.62], ["O", 0.1529, 0.7898, 0.9623], ["O", 0.4965, 0.9897, 0.9621]]}, "definitions": "The barrier for holes is the channel's valence edge less the insulator's, and that for electrons is the insulator's conduction edge less the channel's. By our own rule, the glass's valence edge passes over one filled level for every 20 anions, which in oxides usually puts it 0.2 to 0.7 eV under the highest, and with nitrogen can put it further. Its conduction edge passes over up to as many empty levels that are spread over fewer than ten atoms.", "run_times": ["r²SCAN and HSE06 on the channel's crystal (4 atoms): 11 s on 16 vCPUs (Intel Xeon).", "melt, quench and vibrations of the glass with PET-MAD, 6 runs (97 atoms): 950 to 1,126 s each on 4 vCPUs (Intel Xeon).", "r²SCAN relaxation of the glass in the DFT code, 6 runs (97 atoms): 210 to 1,498 s each on 16 vCPUs (AMD EPYC, Intel Xeon).", "levels of the glass in the DFT code, once with HSE06 and twice with dielectric-dependent PBE0, 6 runs (97 atoms): 181 to 534 s each on 16 vCPUs (AMD EPYC, Intel Xeon).", "melt and quench of the insulator on the channel with PET-MAD, 10 runs (281 atoms): 799 to 6,387 s each on 16 vCPUs (AMD EPYC, Intel Xeon).", "r²SCAN relaxation of the stack in the DFT code, 10 runs (371 atoms): 450 to 1,411 s each on 16 vCPUs (AMD EPYC, Intel Xeon)."]}